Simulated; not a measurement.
{"material": "amorphous Hf₈₆Ti₁₄ oxide", "nominal_atomic_percent": {"Hf": 28.67, "O": 66.67, "Ti": 4.67}, "how_its_cells_were_made": "The learned potential PET-MAD-S 1.6 cooled 6 melts of about 100 atoms (starting temperature 4100 to 4400 K) at 90 to 97 K/ps, with its pressure corrected to DFT's, to 45% of their starting temperature, and then to 300 K in a few ps. VASP, in r²SCAN+rVV10 without spin, then relaxed each glass's atoms and volume at 0 K. Springs kept the hot anions from pairing. So fast a quench leaves more disorder than a real glass has, and the composition may really crystallise or unmix.", "cell": "Number 4 of 6. One cell's values scatter about the glass's.", "atoms_in_the_cell": {"Hf": 29, "O": 68, "Ti": 5}, "structure": {"method": "A learned potential's quench, last relaxed in r²SCAN+rVV10 by our DFT code.", "cubic_cell_side_angstrom": 10.768, "positions_angstrom": {"Hf": [[6.05, 8.84, 0.94], [6.13, 8.51, 6.24], [9.16, 7.41, 9.87], [5.47, 6.96, 3.49], [5.56, 1.2, 1.32], [2.67, 8.34, 9.79], [0.75, 8.62, 1.84], [10.08, 10.55, 10.28], [9.9, 4.8, 7.07], [2.91, 10.57, 7.26], [0.82, 10.54, 4.69], [8.98, 2.64, 5.14], [2.48, 5.73, 1.85], [0.38, 7.75, 7.31], [8.66, 0.22, 3.02], [3.93, 2.97, 6.99], [0.87, 2.26, 7.94], [4.86, 3.76, 10.36], [5.19, 3.63, 3.6], [5.6, 7.0, 9.07], [6.23, 0.92, 5.33], [6.61, 4.51, 7.14], [8.95, 8.15, 4.76], [8.73, 10.28, 7.11], [2.62, 0.81, 10.52], [10.55, 5.54, 3.77], [8.18, 3.97, 10.31], [6.5, 0.97, 9.01], [3.81, 10.33, 3.56]], "O": [[4.45, 1.76, 10.34], [9.88, 8.62, 0.52], [5.72, 2.79, 8.2], [1.84, 9.79, 3.0], [7.97, 1.42, 6.39], [10.44, 9.26, 5.98], [8.06, 10.14, 4.89], [9.61, 0.48, 1.29], [6.07, 10.53, 10.49], [9.07, 6.78, 3.21], [10.16, 6.58, 5.62], [5.36, 9.88, 4.91], [10.15, 1.21, 4.25], [8.49, 0.48, 9.01], [1.1, 4.92, 0.42], [4.71, 8.65, 2.59], [6.91, 2.33, 10.56], [4.41, 1.05, 6.41], [5.87, 3.1, 5.59], [6.08, 5.07, 9.36], [4.49, 4.97, 6.79], [3.31, 3.92, 8.91], [6.57, 10.39, 7.32], [1.37, 4.24, 2.94], [7.61, 1.88, 3.76], [4.65, 8.27, 7.63], [1.05, 6.88, 2.97], [3.83, 0.19, 1.48], [8.23, 4.45, 5.84], [6.79, 7.18, 1.84], [2.06, 1.39, 4.08], [9.68, 6.51, 8.14], [8.31, 4.27, 8.34], [7.21, 7.95, 9.97], [4.52, 7.29, 5.27], [1.07, 6.97, 9.32], [9.84, 3.04, 0.01], [3.57, 5.16, 0.26], [5.06, 1.33, 3.54], [3.47, 6.53, 8.81], [7.01, 7.64, 4.59], [4.95, 3.11, 1.67], [1.62, 2.25, 0.92], [1.88, 6.5, 6.53], [3.44, 10.17, 9.29], [2.25, 7.53, 0.92], [0.66, 1.03, 9.54], [2.82, 1.59, 8.33], [6.62, 5.12, 3.53], [9.46, 4.32, 2.52], [1.38, 9.81, 0.16], [1.97, 3.1, 6.42], [6.5, 6.54, 7.27], [0.7, 4.32, 8.46], [10.73, 3.98, 5.09], [4.62, 8.07, 10.54], [8.14, 8.43, 6.75], [9.91, 9.14, 8.65], [3.52, 3.59, 4.64], [4.12, 5.49, 2.98], [1.05, 0.57, 6.68], [1.93, 8.87, 7.85], [8.91, 5.8, 0.22], [6.89, 10.44, 2.1], [6.9, 4.54, 1.02], [9.97, 2.67, 7.01], [2.72, 9.88, 5.3], [10.07, 9.36, 3.38]], "Ti": [[3.63, 6.64, 6.78], [7.88, 5.55, 2.12], [1.8, 3.08, 4.55], [0.35, 3.44, 1.22], [2.06, 5.24, 9.48]]}}, "density": {"method": "The volume that VASP's r²SCAN+rVV10 gave after the learned potential's quench.", "known_error": "It was 4% from the measured density (root mean square) in 45 oxide glasses and dense films.", "g_per_cm3": 8.65}, "thermal_conductivity": {"method": "Calculated by the harmonic theory of Allen and Feldman, in r²SCAN+rVV10 without spin, by our plane-wave PAW DFT code. That relaxed the cell's atoms again at its volume, to 0.003 eV/Å, and found its force constants by perturbation theory, at 500 eV and Γ. They were interpolated to 4×4×4 wavevectors, with the long-ranged forces of the Born charges. A mode's diffusivity sums its couplings to the others by the heat flux, and we gave that sum's delta function a Gaussian's standard deviation of 1.1 meV, which is four spacings of the lower half of the modes. The modes have Bose–Einstein statistics, and the structure is frozen at every temperature. Anharmonicity, the long free paths of sound waves, any electrons' heat and a film's interfaces are left out.", "known_error": "It usually reads low, and it failed its check on films. For about 55 bulk oxide glasses at room temperature, it gave a median 0.8 of the measured value, and 0.65 to 1.1 for eight in ten. About a quarter of those were measured as diffusivities, which we multiplied by our own heat capacities. For 19 oxide and nitride films the median was 0.8 too, but that range was 0.5 to 1.6, and it predicted the changes between one laboratory's films no better than assuming none. In–Zn and In–Ga–Zn oxides read 0.45 to 0.75, and no oxide of Hf or Zr could be checked. Other temperatures are nearly unchecked, and the cold values can be much lower still, as Si₃N₄'s was at 100 K.", "at_300_k_w_per_m_k": 0.866, "along_x_y_and_z_at_300_k_w_per_m_k": [0.86, 0.882, 0.857], "by_temperature_w_per_m_k": {"100 K": 0.403, "150 K": 0.57, "200 K": 0.701, "250 K": 0.797, "300 K": 0.866, "400 K": 0.954, "500 K": 1.0, "600 K": 1.03}}, "dielectric_response": {"method": "Perturbation theory in r²SCAN+rVV10 by our DFT code, on a shifted 2×2×2 mesh, with the ions' part from the harmonic modes at Γ. One soft mode can dominate that part in a cell.", "known_error": "These weren't themselves checked against measurements. In 356 oxide cells both constants were a median 2% above those of a method in VASP, whose static constant erred by about 25% against measured oxides. That one was 1.6 to 1.8 times too high for five of nine films with much La or Zr, and only 0.4 to 0.6 of the four highest measured constants, those of Nb₂O₅, SrTa₂O₆, LaLuO₃ and a bismuth borate.", "electronic_dielectric_constant": 4.55, "static_dielectric_constant": 20.6, "mean_born_charges_e": {"Hf": 5.06, "O": -2.51, "Ti": 4.72}}, "run_times": ["r²SCAN+rVV10 relaxation, perturbation theory with a field and Allen–Feldman sums in our DFT code (102 atoms): 880 s on 16 vCPUs (AMD EPYC)."]}